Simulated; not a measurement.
{"formula": "ZrPtH", "space_group": "P4/nmm", "property": "relaxed structure and formation energy", "method": {"name": "r²SCAN", "program": "our DFT code", "known_error": "On compounds other than oxides and halides in our tests, it missed measured formation enthalpies by 0.06 eV per atom and volumes by 1.6% on average. Its competing phases and elements may have used any of our builds. Put on one zero, their energies agreed within 0.13 meV per atom in nine of ten, but about one magnetic run in fifty ended in another state."}, "notes": ["A learned potential took the relaxation's first steps, and DFT finished it. No distortion of lower symmetry was looked for, except any that an order of spins or orbitals brings, so the crystal may be unstable against one.", "The values with spin–orbit coupling rest on a further run, with no atom moved. All the others leave it out. In our tests on six compounds, our DFT code and VASP differed by 0.01 eV per atom on average in the coupling's effect on the formation energy.", "The hull is built from a list of measured and predicted phases of these elements, in the same method. Most of those were relaxed by a learned potential and then loosely by DFT, which in a few left the potential's cell as it was.", "In our tests the cohesive energies of 22 transition metals missed by 0.4 eV per atom on average, and a compound carries its elements' errors in proportion.", "The states at the Fermi level are averaged over about 0.1 eV.", "The formation energy leaves out zero-point energy, which matters with so much hydrogen.", "The formation energy is relative to ω-Zr (lower in r²SCAN than its usual form), fcc Pt and H₂ molecules.", "Our list of phases has no other structure of this formula, so none was compared."], "structure": {"origin_choice": 2, "cell": {"a": 3.457, "c": 6.696}, "sites": [["Zr", "2c", 0.25, 0.25, 0.1867], ["Pt", "2c", 0.25, 0.25, 0.6182], ["H", "2a", 0.75, 0.25, 0]], "relaxed_in": "r²SCAN", "before_relaxation": {"source": "a calculated one from the Open Quantum Materials Database", "space_group": "P4/nmm", "origin_choice": 2, "cell": {"a": 3.493, "c": 6.613}, "sites": [["Zr", "2c", 0.25, 0.25, 0.1835], ["Pt", "2c", 0.25, 0.25, 0.6183], ["H", "2a", 0.75, 0.25, 0]]}}, "values": {"formation_energy_eV_per_atom": -0.913, "energy_above_hull_meV_per_atom": 0, "cohesive_energy_eV_per_atom": 5.48, "band_gap_eV": 0.0, "states_at_fermi_level_per_eV_per_atom": 0.3, "unenhanced_sommerfeld_coefficient_mJ_per_K2_per_mol_of_atoms": 0.71, "density_g_per_cm3": 11.93, "volume_Å3_per_atom": 13.33, "magnetic_order": "none", "formation_energy_with_spin_orbit_eV_per_atom": -0.894, "band_gap_with_spin_orbit_eV": 0.0, "states_at_fermi_level_with_spin_orbit_per_eV_per_atom": 0.3, "dimensions_of_bonding": 3, "is_polar": false, "nearest_neighbours_Å": {"Zr–H": 2.13, "Zr–Pt": 2.77}, "neighbours": {"Zr": "4 H at 2.13 Å, 5 Pt (4 at 2.77 and 1 at 2.89 Å) and 8 Zr (4 at 3.46 and 4 at 3.50 Å)", "Pt": "5 Zr (4 at 2.77 and 1 at 2.89 Å) and 4 Pt at 2.91 Å", "H": "4 Zr at 2.13 Å [HZr₄ tetrahedron]"}, "lowest_mixture_of_other_formulas": [{"formula": "ZrH2", "space_group": "I4/mmm", "share_of_atoms": 0.5, "formation_energy_eV_per_atom": -0.633, "structure_is_from": "the Materials Project"}, {"formula": "Zr7Pt10", "space_group": "Cmce", "share_of_atoms": 0.258, "formation_energy_eV_per_atom": -1.187, "structure_is_from": "the Materials Project"}, {"formula": "ZrPt3", "space_group": "P6_3/mmc", "share_of_atoms": 0.242, "formation_energy_eV_per_atom": -1.119, "structure_is_from": "the Materials Project"}], "energy_above_that_mixture_meV_per_atom": -20}, "notes_on_the_results": {"notes": ["Through its 4 H, Zr shares edges with 4 Zr, and corners with 4 Zr (Zr–H–Zr 108°). That count leaves out Pt.", "The relaxed crystal is itself among the listed phases, one from OQMD.", "No lower state came from starting with parallel spins."]}, "run_times": {"relaxation_and_ground_state": ["The learned potential PET-MAD, first guess at the structure, which DFT may not use (6 atoms): 7 s on 4 vCPUs (AMD EPYC).", "Our DFT code, r²SCAN single point, 5 runs (6 atoms): from 3 s (384 k-points, light settings) to 16 s (384 k-points, spin-polarised, light settings) on 4 vCPUs, summing to 32 s.", "Our DFT code, r²SCAN relaxation (6 atoms, 486 k-points, 7 steps): 7 s on 4 vCPUs (AMD EPYC).", "Our DFT code, r²SCAN relaxation (6 atoms, 1,000 k-points, 7 steps): 7 s on 16 vCPUs (AMD EPYC).", "Our DFT code, r²SCAN single point with band energies (6 atoms, 512 k-points, bands at 256 k-points): 17 s on 4 vCPUs (Intel Xeon).", "Our DFT code, r²SCAN single point with density of states (6 atoms, 216 k-points, 1,728-point k-mesh for the density of states): 5 s on 4 vCPUs (AMD EPYC).", "Our DFT code, r²SCAN+SOC single point with density of states (6 atoms, 216 k-points, 1,728-point k-mesh for the density of states): 12 s on 16 vCPUs (Intel Xeon).", "Together these used 9.6 vCPU-minutes."]}}